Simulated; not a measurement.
{"formula": "Ba3P6O6N8", "space_group": "P-3", "property": "phonon spectrum", "method": {"name": "harmonic phonons by finite displacements in r²SCAN", "program": "The DFT code for the forces and phonopy 4.13 for the interpolation, with our own scripts for the force constants and sums", "known_error": "In our tests of r²SCAN on insulators without moments, the highest optical frequency at Γ, without any longitudinal shift, was typically 1.3% from the measured one (91 crystals) and the entropy at 298 K 1.2% (62), with nine in ten within about 6 and 4%, but one soft polar mode was 30% too low."}, "notes": ["The force constants are from frozen waves at 4 distinct wavevectors, on a superlattice that is at least 12 Å across.", "The LO–TO splitting is from Born charges and ε∞ found by perturbation theory with r²SCAN.", "The optical frequencies at Γ are without the shift of the longitudinal modes.", "The sums over the modes are given whether or not the crystal survives to each temperature, and leave out anharmonicity and thermal expansion.", "An instability between the calculated wavevectors could be missed, as could a weak one to a uniform strain.", "The Debye temperature is that of a Debye spectrum with the same mean frequency, and can lie far from the usual one, which rests on the sound waves.", "The dispersion's lines are in the reciprocal axes of the conventional cell, and run from Γ up to the wave that doubles the primitive cell. A point with * is interpolated, which is least sure for the lowest branches, and can make a real mode imaginary. At ζ = 0 the longitudinal modes have their shift for that direction.", "The remaining notes are on the crystal's structure and ground state.", "The gap in r²SCAN is typically 20 to 30% too narrow, by our tests."], "values": {"has_imaginary_modes": false, "highest_frequency_cm-1": 1262, "optical_frequencies_at_gamma_cm-1": [62, 96, 96, 101, 101, 109, 109, 110, 160, 189, 189, 194, 205, 228, 228, 233, 233, 251, 255, 289, 323, 323, 327, 327, 340, 371, 371, 390, 402, 402, 442, 442, 456, 461, 461, 499, 539, 539, 551, 551, 579, 582, 630, 633, 726, 726, 750, 776, 776, 842, 842, 857, 906, 906, 1026, 1038, 1038, 1051, 1051, 1086, 1122, 1167, 1167, 1185, 1185, 1228], "highest_longitudinal_frequency_at_gamma_cm-1": 1262, "frequencies_at_zone_boundary_cm-1": {"A": [57, 66, 66, 83, 83, 94, 94, 103, 103, 107, 142, 151, 186, 186, 194, 203, 229, 229, 235, 235, 235, 244, 309, 315, 315, 331, 331, 356, 372, 372, 387, 403, 403, 444, 444, 451, 460, 460, 500, 538, 538, 550, 550, 588, 589, 630, 631, 724, 724, 748, 776, 776, 842, 842, 867, 903, 903, 1040, 1040, 1055, 1055, 1094, 1100, 1122, 1166, 1166, 1185, 1185, 1258], "M": [58, 66, 70, 76, 76, 97, 102, 103, 117, 118, 149, 159, 176, 193, 199, 215, 239, 246, 255, 260, 263, 283, 289, 296, 320, 327, 333, 337, 353, 357, 369, 371, 392, 431, 437, 466, 476, 476, 506, 526, 528, 560, 568, 581, 616, 637, 655, 686, 708, 746, 805, 812, 829, 840, 877, 935, 937, 1010, 1039, 1049, 1057, 1066, 1068, 1126, 1165, 1178, 1179, 1239, 1243], "L": [58, 66, 77, 79, 81, 82, 107, 112, 120, 130, 141, 146, 177, 197, 198, 218, 241, 247, 251, 251, 260, 278, 296, 300, 312, 326, 333, 334, 355, 356, 371, 376, 395, 429, 447, 466, 472, 475, 506, 524, 528, 563, 573, 583, 602, 633, 644, 680, 708, 747, 804, 812, 832, 840, 869, 913, 936, 1033, 1037, 1050, 1056, 1078, 1090, 1126, 1164, 1181, 1190, 1220, 1231]}, "dispersion_cm-1": {"(ζ, 0, 0)": {"ζ = 0": [0, 0, 0, 62, 96, 96, 101, 107, 109, 110, 129, 160, 189, 189, 194, 205, 228, 228, 233, 234, 251, 255, 289, 323, 323, 327, 329, 340, 371, 371, 390, 402, 407, 442, 456, 461, 461, 467, 499, 539, 539, 551, 579, 582, 595, 630, 633, 726, 726, 750, 776, 776, 842, 857, 906, 906, 918, 1026, 1038, 1038, 1051, 1060, 1086, 1122, 1167, 1185, 1185, 1228, 1243], "ζ = 1/4*": [38, 48, 64, 76, 86, 87, 105, 108, 111, 115, 144, 157, 176, 188, 198, 209, 221, 233, 242, 252, 263, 266, 292, 311, 320, 327, 333, 340, 359, 370, 379, 387, 399, 439, 446, 463, 463, 475, 505, 525, 535, 560, 576, 580, 607, 632, 643, 706, 716, 749, 791, 795, 840, 843, 889, 924, 929, 1017, 1038, 1045, 1055, 1059, 1080, 1124, 1167, 1181, 1183, 1233, 1243], "ζ = 1/2": [58, 66, 70, 76, 76, 97, 102, 103, 117, 118, 149, 159, 176, 193, 199, 215, 239, 246, 255, 260, 263, 283, 289, 296, 320, 327, 333, 337, 353, 357, 369, 371, 392, 431, 437, 466, 476, 476, 506, 526, 528, 560, 568, 581, 616, 637, 655, 686, 708, 746, 805, 812, 829, 840, 877, 935, 937, 1010, 1039, 1049, 1057, 1066, 1068, 1126, 1165, 1178, 1179, 1239, 1243]}, "(ζ, ζ, 0)": {"ζ = 0": [0, 0, 0, 62, 96, 96, 101, 107, 109, 110, 129, 160, 189, 189, 194, 205, 228, 228, 233, 234, 251, 255, 289, 323, 323, 327, 329, 340, 371, 371, 390, 402, 407, 442, 456, 461, 461, 467, 499, 539, 539, 551, 579, 582, 595, 630, 633, 726, 726, 750, 776, 776, 842, 857, 906, 906, 918, 1026, 1038, 1038, 1051, 1060, 1086, 1122, 1167, 1185, 1185, 1228, 1243], "ζ = 1/3*": [58, 65, 65, 75, 92, 92, 105, 111, 111, 141, 149, 149, 188, 188, 192, 227, 227, 240, 264, 264, 266, 287, 287, 296, 317, 317, 333, 347, 351, 358, 358, 384, 384, 435, 446, 446, 475, 475, 489, 541, 541, 566, 567, 567, 620, 651, 651, 664, 730, 730, 809, 809, 834, 847, 890, 890, 965, 1009, 1044, 1044, 1063, 1063, 1065, 1127, 1172, 1172, 1177, 1241, 1241], "ζ = 1/2": [58, 66, 70, 76, 76, 97, 102, 103, 117, 118, 149, 159, 176, 193, 199, 215, 239, 246, 255, 260, 263, 283, 289, 296, 320, 327, 333, 337, 353, 357, 369, 371, 392, 431, 437, 466, 476, 476, 506, 526, 528, 560, 568, 581, 616, 637, 655, 686, 708, 746, 805, 812, 829, 840, 877, 935, 937, 1010, 1039, 1049, 1057, 1066, 1068, 1126, 1165, 1178, 1179, 1239, 1243]}, "(0, 0, ζ)": {"ζ = 0": [0, 0, 0, 70, 96, 96, 101, 101, 109, 109, 110, 189, 189, 194, 198, 218, 228, 228, 233, 233, 251, 255, 289, 323, 323, 327, 327, 347, 371, 371, 390, 402, 402, 442, 442, 456, 461, 461, 500, 539, 539, 551, 551, 582, 583, 630, 634, 726, 726, 750, 776, 776, 842, 842, 869, 906, 906, 1038, 1038, 1051, 1051, 1086, 1101, 1122, 1167, 1167, 1185, 1185, 1262], "ζ = 1/4*": [40, 40, 59, 77, 93, 93, 96, 96, 107, 107, 114, 186, 187, 187, 196, 209, 228, 228, 235, 235, 240, 252, 299, 318, 318, 330, 330, 351, 372, 372, 389, 402, 402, 443, 443, 454, 461, 461, 500, 538, 538, 550, 550, 585, 586, 629, 634, 725, 725, 749, 776, 776, 842, 842, 868, 904, 904, 1039, 1039, 1053, 1053, 1090, 1101, 1122, 1167, 1167, 1185, 1185, 1260], "ζ = 1/2": [57, 66, 66, 83, 83, 94, 94, 103, 103, 107, 142, 151, 186, 186, 194, 203, 229, 229, 235, 235, 235, 244, 309, 315, 315, 331, 331, 356, 372, 372, 387, 403, 403, 444, 444, 451, 460, 460, 500, 538, 538, 550, 550, 588, 589, 630, 631, 724, 724, 748, 776, 776, 842, 842, 867, 903, 903, 1040, 1040, 1055, 1055, 1094, 1100, 1122, 1166, 1166, 1185, 1185, 1258]}}, "density_of_states": {"bin_width_cm-1": 100, "percent_of_modes": [9, 13, 12, 14, 8, 9, 5, 4, 6, 3, 9, 6, 3]}, "mean_frequency_cm-1": 526, "mean_frequency_by_element_cm-1": {"Ba": 97, "P": 595, "O": 489, "N": 662}, "debye_temperature_of_the_mean_frequency_K": 1009, "widest_gap_cm-1": 41, "branch_groups": [{"branches": 33, "range_cm-1": [0, 407], "kinetic_energy_percent": {"O": 32, "Ba": 27, "N": 22, "P": 19}}, {"branches": 6, "range_cm-1": [429, 507], "kinetic_energy_percent": {"P": 36, "O": 32, "N": 32}}, {"branches": 6, "range_cm-1": [517, 620], "kinetic_energy_percent": {"N": 51, "P": 32, "O": 17}}, {"branches": 5, "range_cm-1": [629, 750], "kinetic_energy_percent": {"P": 44, "N": 43, "O": 13}}, {"branches": 2, "range_cm-1": [776, 812], "kinetic_energy_percent": {"N": 49, "P": 43}}, {"branches": 5, "range_cm-1": [829, 967], "kinetic_energy_percent": {"N": 69, "P": 26}}, {"branches": 6, "range_cm-1": [1008, 1101], "kinetic_energy_percent": {"O": 55, "P": 39}}, {"branches": 1, "range_cm-1": [1122, 1127], "kinetic_energy_percent": {"N": 81, "P": 18}}, {"branches": 5, "range_cm-1": [1164, 1262], "kinetic_energy_percent": {"N": 80, "P": 18}}], "zero_point_energy_meV_per_atom": 97.8, "vibrational_free_energy_meV_per_atom": {"50 K": 98, "100 K": 96, "200 K": 89, "298 K": 75, "600 K": 4, "1000 K": -140}, "vibrational_entropy_J_per_K_mol_atoms": {"50 K": 1.3, "100 K": 4.3, "200 K": 10.3, "298 K": 15.8, "600 K": 28.7, "1000 K": 40.1}, "isochoric_heat_capacity_J_per_K_mol_atoms": {"50 K": 2.6, "100 K": 6.1, "200 K": 11.7, "298 K": 15.4, "600 K": 21.1, "1000 K": 23.4}, "isochoric_specific_heat_at_298_K_J_per_g_K": 0.441, "mean_on_site_force_constant_N_per_m": {"Ba": 93, "P": 839, "O": 315, "N": 461}, "rms_displacement_along_one_axis_at_298_K_Å": {"Ba": 0.09, "P": 0.061, "O": 0.085, "N": 0.077}, "rms_displacement_along_one_axis_at_0_K_Å": {"Ba": 0.038, "P": 0.038, "O": 0.056, "N": 0.053}, "rms_displacement_by_axis_at_298_K_Å": {"Ba": {"c": 0.093, "perpendicular to c": 0.088}, "P": {"c": 0.066, "perpendicular to c": 0.059}, "O": {"c": 0.076, "perpendicular to c": 0.089}, "N": {"c": 0.083, "perpendicular to c": 0.073}}}, "structure": {"cell": {"a": 7.419, "c": 6.333}, "sites": [["Ba", "1a", 0, 0, 0], ["Ba", "2d", "1/3", "2/3", 0.1146], ["P", "6g", 0.1763, 0.4002, 0.6027], ["O", "6g", 0.0772, 0.3679, 0.8211], ["N", "2d", "1/3", "2/3", 0.5724], ["N", "6g", 0.0229, 0.3283, 0.4019]], "relaxed_in": "r²SCAN", "starting_structure": "a measured one from the Crystallography Open Database"}, "ground_state": {"method": "r²SCAN", "program": "dft", "energy_above_hull_meV_per_atom": 0, "magnetic_order": "none"}, "notes_on_the_results": {"notes": ["The zone's boundary is listed only where a wave doubles the cell. The softest mode there has 92% of its kinetic energy on Ba, and moves the atoms mostly along c. Ba moves furthest."]}, "run_times": {"this_property": ["r²SCAN single point (23 atoms, 48 k-points): 25 s on 4 vCPUs (AMD EPYC).", "r²SCAN single point, 108 runs: from 8 s (23 atoms, 48 k-points) to 27 s (46 atoms, 24 k-points) on 16 vCPUs (AMD EPYC), summing to 31 min.", "r²SCAN DFPT permittivity and Born charges with their ground state (23 atoms, 36 k-points, further k-points of its own for the field's response): 14 s on 16 vCPUs (AMD EPYC).", "phonopy, phonon spectrum and thermal properties from given force constants (23 atoms): 9 s on 4 vCPUs (AMD EPYC).", "phonopy, phonon density of states from given force constants (23 atoms): 5 s on 4 vCPUs (AMD EPYC).", "phonopy, phonon dispersion from given force constants (23 atoms): 2 s on 4 vCPUs (AMD EPYC).", "Together these used 8.4 vCPU-hours."]}}